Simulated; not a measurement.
{"formula": "DyMoO4F", "space_group": "P2_1/c", "property": "electric field gradients and quadrupole couplings", "method": {"name": "r²SCAN", "program": "our DFT code", "known_error": "In our tests on 74 crystals, 83 quadrupole couplings of various elements lay typically 10% from the measured ones, and within 25% four times in five, though small ones can be far off."}, "notes": ["The gradients are for atoms at rest. Vzz is the tensor's principal value of largest size. A coupling is the size of eQVzz/h, for the isotope's tabulated quadrupole moment Q (Stone, IAEA, INDC(NDS)-0833, 2021). A site's number counts its element's sites in the structure's order.", "Any hyperfine field from the 4f moments of Dy is left out.", "The remaining notes are on the crystal's structure and ground state.", "Dy is calculated as trivalent, with its 4f electrons held in the core, so their moment and levels are left out. Its PAW file is pslibrary's, regenerated with an added f projector that was set by agreement with VASP.", "The gap in r²SCAN is usually too narrow, but the 4f levels that are left out, above all Pr's and Tb's, can really lie inside a wide gap, and make the real one narrower still."], "caution": "Some of these results are doubtful; see the notes after them.", "values": {"sites": {"Dy": {"Vzz_1e21_V_per_m2": null}, "Mo": {"Vzz_1e21_V_per_m2": 5.66, "asymmetry": 0.76, "isotope": "95Mo", "quadrupole_coupling_size_MHz": 3.01, "highest_NQR_line_MHz": 0.829}, "O1": {"Vzz_1e21_V_per_m2": 3.42, "asymmetry": 0.57, "Vzz_axis": "towards a neighbouring Mo", "isotope": "17O", "quadrupole_coupling_size_MHz": 2.12, "highest_NQR_line_MHz": 0.603}, "O2": {"Vzz_1e21_V_per_m2": -2.24, "asymmetry": 0.48, "Vzz_axis": "at 73° to its shortest bond (to Mo)", "isotope": "17O", "quadrupole_coupling_size_MHz": 1.38, "highest_NQR_line_MHz": 0.399}, "O3": {"Vzz_1e21_V_per_m2": 2.65, "asymmetry": 1.0, "isotope": "17O", "quadrupole_coupling_size_MHz": 1.64, "highest_NQR_line_MHz": 0.435}, "O4": {"Vzz_1e21_V_per_m2": 3.45, "asymmetry": 0.05, "Vzz_axis": "towards a neighbouring Mo", "isotope": "17O", "quadrupole_coupling_size_MHz": 2.14, "highest_NQR_line_MHz": 0.641}, "F": {"Vzz_1e21_V_per_m2": -2.69, "asymmetry": 0.74}}}, "structure": {"cell": {"a": 5.197, "b": 12.27, "c": 6.642, "beta": 113.11}, "sites": [["Dy", "4e", 0.1386, 0.0513, 0.3003], ["Mo", "4e", 0.4221, 0.1434, 0.8707], ["O", "4e", 0.1922, 0.0655, 0.9618], ["O", "4e", 0.2627, 0.6535, 0.4064], ["O", "4e", 0.308, 0.2234, 0.2939], ["O", "4e", 0.4959, 0.0692, 0.6638], ["F", "4e", 0.0443, 0.5986, 0.9622]], "relaxed_in": "r²SCAN", "starting_structure": "a calculated one from the Materials Project"}, "ground_state": {"method": "r²SCAN", "program": "our DFT code", "energy_above_hull_meV_per_atom": 0, "magnetic_order_without_4f_moments": "none"}, "notes_on_the_results": {"notes": ["In 10²¹ V/m², Vzz comes out as +9.33 (asymmetry 0.51) at Dy. That isn't given as a value, since the 4f electrons are frozen as a round shell, which leaves out their own gradient.", "By Löwdin's projections, O1's p orbital along the axis of Vzz holds 1.55 electrons, and the two across it 1.67 each on average; O3's p orbital along the axis of Vzz holds 1.52 electrons, and the two across it 1.64 each on average; O4's p orbital along the axis of Vzz holds 1.55 electrons, and the two across it 1.67 each on average. These counts move charge from anions to cations, so they compare only between sites with like neighbours, and to about 0.03 electron. In our tests an imbalance of under 0.2 electron followed the gradient poorly.", "Where the asymmetry is near 1, Vzz's sign and axis say little."]}, "run_times": {"this_property": ["Our DFT code, r²SCAN single point with electric field gradients (28 atoms, 96 k-points): 17 s on 16 vCPUs (AMD EPYC).", "Our DFT code, r²SCAN single point (28 atoms, 96 k-points): 24 s on 16 vCPUs (AMD EPYC).", "Together these used 11 vCPU-minutes."]}}